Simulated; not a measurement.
{"formula": "Pa3PuO8", "space_group": "Pm-3m", "property": "orbital make-up of the electronic states", "method": {"name": "r²SCAN+U (U = 1 eV on Pu), with Löwdin's projections of the states", "program": "dft", "known_error": "We haven't tested it with a U on an f shell, and without a U another choice of orbitals often changes a share by 10 to 60% of itself, and typically moves a centre by 0.1 eV, or by 0.3 for an early metal's d and 0.7 for a metal's p."}, "notes": ["The DFT code projects the states on free atoms' orbitals, made orthogonal by Löwdin's method, and our own script averages over energy, so counts and shares are approximate.", "A shell's centre is the mean energy of the middle 80% of its filled states, over all its element's atoms, and its marks are the means around their 10% and 90% points. Its count includes its share of the bonds, so a formally empty shell has one too.", "What a shell has below the lowest energy that is counted, as in the 2s bands of N, O and F, is left out, so its count can be short.", "Energies are from the Fermi level, and states are counted down to −12 eV. A shell may have gaps between its marks, so its centre is a mean and needn't be a level. Weight in a distant band can pull a mark far out, and the centre too.", "The U lowers the filled states of the shell that it acts on and raises the empty ones, so these figures depend on its size.", "In reality the 5f states of Pa and Pu are much changed by spin–orbit coupling and by correlation, which are left out, so their figures are only a rough guide.", "Densities of states are of both spins, and are converged to about 5%, except beside narrow peaks and in dips. Those at the Fermi level are averaged over about 0.1 eV, so beside a steep edge they take in its tail.", "The rest of the states lies in shells that aren't named, such as most elements' outer s, or in no orbital, as between the atoms. Most metals' empty p shells aren't projected on, so their neighbours' counts and shares take in part of that weight.", "The d shells of Pa and Pu are wide enough to take in part of the neighbours' states, so their weight in the filled states and at the Fermi level can be too high.", "The remaining notes are on the crystal's structure and ground state.", "Few compounds of Pa have been made, so a missing competing phase is likelier than usual.", "A partly filled 5f shell has several states in r²SCAN, and a calculation can end in one that is up to 0.1 eV per atom above the lowest, with another gap and another ranking of the magnetic orders.", "The ground state's moments on protactinium and plutonium are the spins alone, without the orbital moments that spin–orbit coupling brings. The real moments on protactinium and plutonium, and their order, may be quite different, or they may vanish.", "r²SCAN+U can choose the wrong magnetic order, or give one to a crystal that really has none."], "caution": "The crystal's structure or ground state is in some doubt; see the notes after the results.", "structure": {"cell": {"a": 5.461}, "sites": [["Pa", "3c", 0, 0.5, 0.5], ["Pu", "1a", 0, 0, 0], ["O", "8g", 0.256, 0.256, 0.256]], "relaxed_in": "r²SCAN+U (U = 1 eV on Pu)", "starting_structure": "a calculated one from the Alexandria database"}, "values": {"filled_shells": {"Pa 6d": {"electrons_per_atom": 1.4, "centre_eV": -6.86, "lower_mark_eV": -7.8, "upper_mark_eV": -5.1}, "Pa 5f": {"electrons_per_atom": 1.6, "centre_eV": -3.56, "lower_mark_eV": -6.5, "upper_mark_eV": -0.1}, "Pu 6d": {"electrons_per_atom": 1.2, "centre_eV": -6.4, "lower_mark_eV": -7.7, "upper_mark_eV": -4.4}, "Pu 5f": {"electrons_per_atom": 5.2, "centre_eV": -1.76, "lower_mark_eV": -4.0, "upper_mark_eV": -1.1}, "O 2p": {"electrons_per_atom": 4.6, "centre_eV": -5.84, "lower_mark_eV": -7.5, "upper_mark_eV": -4.5}}, "states_at_the_fermi_level_per_eV_per_atom": 0.38, "mean_states_per_eV_per_atom_in_ranges_from_the_fermi_level": {"−1.5 to 0 eV": 0.22, "−0.3 to 0 eV": 0.32, "0 to 0.3 eV": 0.72, "0 to 1.5 eV": 1.87}, "shares_at_the_fermi_level_percent": {"Pa 5f": 85, "Pu 5f": 6, "O 2p": 3, "Pa 6d": 3, "Pu 6d": 1, "the rest": 1}, "states_at_the_fermi_level_per_eV_per_atom_of_its_element": {"Pa 6d": 0.05, "Pa 5f": 1.3, "Pu 6d": 0.061, "Pu 5f": 0.25, "O 2p": 0.02}}, "ground_state": {"method": "r²SCAN+U", "program": "dft", "energy_above_hull_meV_per_atom": 0, "magnetic_order": "ferromagnetic", "kind_of_order_is_decided_in_this_method": false}, "notes_on_the_results": {"notes": ["Within 1.5 eV of the Fermi level the density of states, per eV and atom and averaged over about 0.1 eV, is highest (2.89) at +1.05 eV. It stays above half of that from +0.33 to +1.43 eV. Unaveraged, it is under 0.002, as in a gap or a very light band, from about −1.02 to −0.57 eV.", "The remaining notes are on the crystal's structure and ground state.", "The magnetic order is undecided, since the lowest states are too close to rank with confidence.", "An order of the f orbitals shifts atoms by up to 0.02 Å, which is averaged out in the structure that is given.", "The electrons with a U may settle in several states, and this is the lowest that a search found in this cell.", "r²SCAN puts the filled 5f levels of protactinium too high and the empty ones too low, which can close a gap, and then makes its magnetic order unreliable. Such salts are usually insulators, so the real crystal may well have a gap.", "Spin–orbit coupling takes the ground state's density of states at the Fermi level from 0.38 to 0.59 per eV per atom. So large a change may come from a sharp peak, and is then unreliable."]}, "run_times": {"this_property": ["r²SCAN+U single point with density of states (12 atoms, 7×7×7 k-mesh, 12×12×12 k-mesh for the density of states, spin-polarised): 3.4 min on 16 vCPUs (Intel Xeon)."]}}